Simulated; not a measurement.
{"formula": "CuSi", "space_group": "Pnma", "property": "Bader charges", "method": {"name": "r²SCAN, with Bader's analysis of the density", "program": "our DFT code", "known_error": "In our tests on over 100 crystals, our DFT code's and VASP's mean charges of an element differed by 0.01 e in the median, and by about 0.3 e at most, in perchlorates, where our DFT code's match a calculation with all the electrons."}, "notes": ["A Bader charge is not an oxidation state: in a salt it's usually smaller, and in an alloy it also counts how the atoms share the space.", "Our own script averages the atoms' charges, and gives any maximum of the density on a bond between two like atoms of a non-metal or metalloid to those atoms.", "Electrons between the atoms, as in an electride, count as an atom's unless the density has a maximum there."], "structure": {"cell": {"a": 8.791, "b": 4.21, "c": 5.857}, "sites": [["Cu", "4c", 0.0196, 0.25, 0.1354], ["Cu", "4c", 0.0575, 0.25, 0.609], ["Si", "4c", 0.3049, 0.25, 0.072], ["Si", "4c", 0.3279, 0.25, 0.667]], "relaxed_in": "r²SCAN", "starting_structure": "a calculated one from the Alexandria database"}, "values": {"mean_charges_e": {"Cu": 0.01, "Si": -0.01}, "mean_basin_volumes_Å3": {"Cu": 12.3, "Si": 14.8}}, "ground_state": {"method": "r²SCAN", "program": "our DFT code", "energy_above_hull_meV_per_atom": 127, "magnetic_order": "none"}, "run_times": {"this_property": ["Our DFT code, r²SCAN single point with Bader charges (16 atoms, 384 k-points): 23 s on 16 vCPUs (Intel Xeon)."]}}